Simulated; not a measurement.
{"formula": "VNi9In2", "space_group": "P4/mmm", "property": "optical response and colour of a metal", "method": {"name": "r²SCAN", "program": "dft", "known_error": "In our tests on 21 metals, its reflectance near 633 nm missed the measured one by 4 percentage points in the median, but by 19 to 28 in copper, TiN and AuAl₂, and in an earlier test by 38 in VN."}, "notes": ["The spectrum is that of independent particles, without local fields or spin–orbit coupling. The free electrons' damping isn't calculated, but taken as 0.1 eV. The transitions between bands are smeared by 0.1 eV, and their lifetimes, which would smooth peaks and dips, are left out.", "A reflectance is a flat surface's at normal incidence, and the colour is that of its mirror reflection in daylight. They and ε are means over polarisations. The film is free-standing and has that mean ε, and the sunlight is AM1.5G. The sphere is far smaller than the wavelength, and a value for a range is a mean over photon energy.", "These are the figures of the magnetic order that is given, and can change much with that order. The plasma energy and colour can be far off if the moments are false.", "The lowest plasmon is taken as the first energy at which ε₁ rises through zero with an ε₂ under 2, or under 5 if that zero is sharp. The strongest peak of energy loss can lie far higher. Over 8 eV ε₁ often grazes zero, so the plasmon can be many eV wide, and another zero could have counted. Its energy hasn't been tested against measurement."], "caution": "The crystal's structure or ground state is in some doubt; see the notes after the results.", "structure": {"cell": {"a": 3.639, "c": 10.867}, "sites": [["V", "1a", 0, 0, 0], ["Ni", "1c", 0.5, 0.5, 0], ["Ni", "2e", 0, 0.5, 0.5], ["Ni", "2h", 0.5, 0.5, 0.3274], ["Ni", "4i", 0, 0.5, 0.1508], ["In", "2g", 0, 0, 0.3279]], "relaxed_in": "r²SCAN", "starting_structure": "a guess, made by putting other elements into another crystal's structure, and relaxing or resizing it with learned potentials"}, "values": {"unscreened_plasma_energy_of_free_electrons_eV": 2.51, "least_unscreened_plasma_energy_over_polarisations_eV": 2.15, "polarisation_of_plasmon_and_onset": "across c", "lowest_plasmon_eV": 12.88, "interband_onset_eV": null, "reflectance_percent": {"450 nm": 62, "550 nm": 68, "633 nm": 67, "650 nm": 68}, "permittivity_at_633_nm": {"ε1": -11, "ε2": 27}, "interband_ε2": {"0.5 eV": 59, "0.75 eV": 72, "1 eV": 81, "1.25 eV": 72, "1.5 eV": 48, "2 eV": 26, "3 eV": 12, "5 eV": 6.3}, "plasmonic_quality_−ε1/ε2_at_633_nm": 0.42, "colour_CIELAB": {"L*": 86, "a*": -2, "b*": 4, "C*": 5}, "sunlight_absorbed_by_an_opaque_piece_percent": 32, "daylight_through_a_10_nm_film_percent": 17, "width_of_hyperbolic_range_eV": 0.0, "absorption_of_a_small_sphere_in_water_um2_per_um3": {"400 to 700 nm": 14, "700 to 1350 nm": 2.6}, "mean_interband_ε2_from_800_to_2500_nm": 69}, "ground_state": {"method": "r²SCAN", "program": "dft", "energy_above_hull_meV_per_atom": 27, "magnetic_order": "ferromagnetic", "kind_of_order_is_decided_in_this_method": false}, "notes_on_the_results": {"notes": ["The free electrons' plasma energy is 2.51 eV (2.7 across c and 2.1 along c). The plasmon is given for light polarised across c, where the crystal conducts best. That polarisation's ε₁ first rises through zero at 0.30 eV, but with an ε₂ of 76 that is too damped to count as a plasmon. The lowest zero that is sharp, or has little loss, is the plasmon at 12.88 eV.", "Up to 8 eV, the mean ε₂ of the transitions between bands has a local peak of 82 at 1.0 eV. For light polarised across c, the ε₂ of the transitions between bands is already over 1 at 0.3 eV, the lowest energy that is looked at, so no onset is given. A clear window, in which it stays under 1 just above the plasmon, is looked for only where the plasmon lies under 5 eV.", "At 633 nm, depending on the polarisation, it reflects 69% across c and 62% along c, a contrast of 7 points.", "The absorption of a small sphere of it in water has no strong, clear peak between 0.5 and 5 eV, but rises to 74 μm² per μm³ by 5 eV. The sphere's plasmon needs ε₁ near −3.5 and a small ε₂.", "From 5.35 eV to 5.47 eV, ε₁ is negative for one polarisation and positive for another. But to count as hyperbolic it has to be larger in size than ε₂ in both, and no such range is 0.05 eV wide. Within that stretch it comes nearest at 5.40 eV, where ε is −0.53 + 7.3i across c and 0.12 + 6.7i along c.", "The remaining notes are on the crystal's structure and ground state.", "The magnetic order is undecided, since the lowest states are too close to rank with confidence. DFT often gives a metal weak moments that the real one lacks, so this one's may not be real."]}, "run_times": {"this_property": ["r²SCAN single point with independent-particle optics (12 atoms, 784 k-points, 196-point k-mesh for the optics, 200 bands, k·p interpolation between the k-points, spin-polarised): 73 s on 16 vCPUs (AMD EPYC)."]}}